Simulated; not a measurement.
{"formula": "Li2Nb4O11", "space_group": "C2/c", "property": "dielectric response", "method": {"name": "r²SCAN perturbation theory, at 0 K", "program": "dft", "known_error": "In our tests against measurements, in r²SCAN, electronic permittivities over 5, in transition metals' compounds, were typically 16% too high (12 crystals)."}, "notes": ["The indices and the reflectance, at normal incidence, hold well below the gap and above the vibrations, and the polarisability is by Clausius and Mossotti's relation. A single permittivity is a mean over directions, and the single index and the reflectance follow from the mean electronic permittivity. The principal indices are listed lowest first, and the birefringence is their spread.", "Tensors have x along a and y in the plane of a and b, and a Born tensor is that of the atom at its site's listed position, with a row for each direction of the field. An element's sites are numbered in the structure's order.", "The listed frequencies are harmonic, at Γ and transverse, with each degenerate set given once, and a negative one is imaginary. Stability away from Γ wasn't calculated.", "The remaining notes are on the crystal's structure and ground state.", "In a wide-gap oxide of Ti, V, Nb, Ta, Mo or W, the gap in r²SCAN is typically 0 to 15% below the measured edge of absorption, by our tests."], "caution": "Some of these results are doubtful; see the notes after them.", "values": {"static_permittivity": null, "electronic_permittivity": 5.44, "ionic_permittivity": null, "refractive_index": 2.33, "principal_refractive_indices": [2.286, 2.326, 2.387], "birefringence": 0.101, "reflectance_below_the_gap": 0.16, "electronic_polarisability_Å3_per_formula_unit": 29.3, "static_permittivity_tensor": null, "electronic_permittivity_tensor": [[5.23, 0, 0], [0, 5.41, 0], [0, 0, 5.7]], "born_charges_e": [{"site": "Li", "mean": 1.16, "tensor": [[1.17, -0.01, -0.03], [0.03, 1.19, 0.01], [-0.02, -0.02, 1.11]]}, {"site": "Nb1", "mean": 8.42, "tensor": [[7.1, 0.56, 0], [-0.5, 7.01, 0.04], [0.19, -0.11, 11.15]]}, {"site": "Nb2", "mean": 7.54, "tensor": [[7.6, 0, 2.21], [0, 7.49, 0], [0.58, 0, 7.51]]}, {"site": "Nb3", "mean": 7.39, "tensor": [[7.18, 0.34, -1.08], [0.15, 7.96, -1.85], [-0.4, -0.49, 7.02]]}, {"site": "O1", "mean": -2.95, "tensor": [[-5.37, 0, 0.09], [0, -2.49, 0], [-0.04, 0, -1.0]]}, {"site": "O2", "mean": -3.1, "tensor": [[-2.87, 0.56, -1.93], [0.56, -1.44, 0.85], [-1.88, 0.99, -5.0]]}, {"site": "O3", "mean": -3.03, "tensor": [[-2.82, 1.82, -0.04], [1.7, -5.34, 0.06], [0.04, -0.04, -0.93]]}, {"site": "O4", "mean": -2.87, "tensor": [[-3.76, -0.22, 0], [0.12, -3.49, -0.03], [0.02, 0, -1.37]]}, {"site": "O5", "mean": -3.01, "tensor": [[-2.29, -0.91, 1.8], [-0.9, -1.95, 1.09], [1.9, 1.01, -4.8]]}, {"site": "O6", "mean": -3.02, "tensor": [[-1.28, -0.35, 0.12], [-0.33, -2.94, 2.09], [-0.03, 2.12, -4.85]]}], "infrared_active_frequencies_cm-1": [-104, -56, -23, 124, 132, 145, 147, 161, 162, 169, 178, 199, 202, 210, 210, 227, 232, 246, 248, 251, 277, 286, 290, 313, 317, 321, 341, 355, 359, 380, 382, 386, 393, 400, 408, 435, 449, 480, 485, 500, 511, 517, 520, 576, 578, 585, 646, 648, 816, 862, 863], "permittivity_that_each_adds": null, "other_optical_frequencies_cm-1": [73, 74, 137, 137, 145, 171, 172, 186, 197, 198, 207, 214, 217, 240, 242, 251, 279, 290, 295, 313, 318, 330, 340, 360, 363, 379, 390, 405, 414, 422, 426, 426, 452, 475, 490, 494, 512, 521, 530, 580, 583, 595, 650, 652, 852, 861, 862, 863], "highest_polar_longitudinal_frequency_cm-1": 910}, "structure": {"cell": {"a": 10.968, "b": 6.156, "c": 12.712, "beta": 106.84}, "sites": [["Li", "8f", 0.1075, 0.2563, 0.5588], ["Nb", "4c", 0.25, 0.25, 0], ["Nb", "4e", 0, 0.617, 0.25], ["Nb", "8f", 0.1755, 0.0749, 0.2486], ["O", "4e", 0, 0.9913, 0.25], ["O", "8f", 0.077, 0.3374, 0.9079], ["O", "8f", 0.1152, 0.3656, 0.2474], ["O", "8f", 0.1576, 0.2532, 0.7206], ["O", "8f", 0.1693, 0.0731, 0.0935], ["O", "8f", 0.2465, 0.0093, 0.4058]], "relaxed_in": "r²SCAN", "starting_structure": "a calculated one from the Materials Project"}, "ground_state": {"method": "r²SCAN", "program": "dft", "energy_above_hull_meV_per_atom": 47, "magnetic_order": "none"}, "notes_on_the_results": {"notes": ["The static permittivity is too unsure to count as a result. A vibration at Γ is imaginary, at 104i cm⁻¹, so in r²SCAN the crystal would distort, unless zero-point motion or heat holds it. The ions' response holds only at a minimum. Moving the atoms along the vibration at 104i cm⁻¹ would lower the space group to Cc. From the electrons and the real vibrations alone, the static permittivity would be 42.2 along b, and from 18.9 to 46.5 in the plane of a and c, with a mean of 35.9. That leaves out a polar vibration that came out imaginary or at zero, so a real crystal's value may be far higher for a field along that vibration's dipole.", "The lowest optical vibration's kinetic energy is 78% Nb and 21% O, and the highest one's 99% O.", "By site, the lowest vibration's kinetic energy is 42% Nb1 and 28% Nb2.", "The structure's symmetry forbids piezoelectricity."]}, "run_times": {"this_property": ["r²SCAN DFPT Γ-point phonons, permittivity and Born charges with their ground state (34 atoms, 30 k-points, further k-points of its own for the field's response): 2.8 min on 16 vCPUs (Intel Xeon)."]}}